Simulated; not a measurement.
{"material": "amorphous Zn₃₈Ge₃₀W₂₀Ga₁₂ oxide", "nominal_atomic_percent": {"Ga": 4.35, "Ge": 10.87, "O": 63.77, "W": 7.25, "Zn": 13.77}, "how_its_cells_were_made": "The learned potential PET-MAD-S 1.6 cooled 6 melts of about 99 atoms (starting temperature 2900 to 3700 K) at 63 to 82 K/ps, with its pressure corrected to DFT's, to 45% of their starting temperature, and then to 300 K in a few ps. VASP, in r²SCAN+rVV10 without spin, then relaxed each glass's atoms and volume at 0 K. Springs kept the hot anions from pairing. So fast a quench leaves more disorder than a real glass has, and the composition may really crystallise or unmix.", "cell": "Number 2 of 6. One cell's values scatter about the glass's.", "atoms_in_the_cell": {"Ga": 4, "Ge": 11, "O": 62, "W": 7, "Zn": 13}, "structure": {"method": "A learned potential's quench, last relaxed in r²SCAN+rVV10 by our DFT code.", "cubic_cell_side_angstrom": 10.946, "positions_angstrom": {"Ga": [[6.81, 8.43, 5.71], [10.87, 0.22, 2.78], [9.63, 3.65, 5.84], [3.47, 9.29, 6.21]], "Ge": [[7.1, 1.16, 10.07], [0.47, 3.99, 8.41], [3.21, 5.27, 3.0], [1.54, 2.8, 4.5], [7.79, 5.81, 4.48], [10.39, 7.12, 8.2], [6.73, 2.8, 4.65], [7.83, 9.56, 0.3], [4.55, 6.1, 0.3], [7.97, 10.08, 8.19], [2.56, 6.17, 8.81]], "O": [[5.79, 9.91, 2.61], [4.93, 8.26, 6.01], [8.55, 1.97, 9.67], [9.88, 5.33, 0.24], [8.72, 7.08, 9.07], [1.71, 9.38, 10.57], [2.77, 2.14, 0.15], [3.78, 10.72, 5.11], [1.22, 7.36, 8.75], [6.5, 1.7, 3.28], [2.12, 4.55, 8.15], [5.83, 2.21, 10.67], [9.31, 2.75, 1.43], [1.97, 6.32, 2.33], [7.45, 0.32, 0.68], [3.73, 6.9, 9.91], [7.08, 10.18, 5.02], [4.28, 10.72, 0.17], [2.14, 2.48, 6.06], [4.29, 4.96, 1.65], [6.24, 8.88, 0.08], [8.61, 8.88, 1.68], [0.53, 0.58, 1.1], [7.5, 8.66, 7.38], [10.56, 2.95, 7.25], [3.34, 6.71, 7.25], [6.33, 6.17, 10.91], [0.7, 4.1, 1.8], [9.14, 0.3, 3.31], [10.52, 8.95, 8.3], [2.73, 9.63, 7.87], [10.89, 3.59, 4.45], [6.61, 4.45, 4.13], [0.11, 7.45, 1.13], [0.7, 0.32, 8.84], [10.59, 7.19, 6.43], [8.71, 5.53, 2.93], [8.73, 9.75, 9.79], [6.46, 6.42, 5.72], [8.93, 0.31, 7.35], [0.75, 9.6, 3.38], [7.82, 7.66, 4.23], [5.92, 6.26, 8.1], [2.8, 3.71, 3.64], [8.38, 2.39, 5.26], [9.99, 9.69, 5.38], [4.4, 7.56, 1.37], [4.31, 4.45, 10.06], [0.07, 3.02, 9.82], [3.05, 9.65, 2.13], [10.37, 5.37, 8.38], [7.7, 4.42, 9.23], [1.28, 1.28, 3.63], [4.61, 4.46, 6.49], [8.81, 5.24, 5.79], [1.69, 5.45, 10.48], [3.9, 6.14, 4.42], [10.69, 7.26, 3.78], [1.92, 8.56, 5.46], [3.95, 2.12, 8.47], [6.55, 0.06, 8.83], [5.6, 1.99, 5.71]], "W": [[4.67, 6.15, 6.1], [1.23, 9.59, 8.88], [4.8, 9.38, 1.25], [0.58, 5.67, 0.86], [7.19, 6.08, 9.28], [0.14, 8.35, 5.1], [4.15, 2.69, 10.1]], "Zn": [[1.58, 8.32, 2.11], [10.06, 1.42, 8.5], [8.72, 0.38, 5.4], [2.45, 10.61, 3.81], [8.06, 1.54, 2.19], [9.08, 3.61, 10.58], [9.84, 3.98, 2.81], [9.35, 7.22, 2.31], [3.95, 2.56, 6.48], [0.43, 2.42, 0.7], [7.88, 9.58, 3.34], [5.53, 0.32, 4.5], [2.33, 0.1, 0.59]]}}, "density": {"method": "The volume that VASP's r²SCAN+rVV10 gave after the learned potential's quench.", "known_error": "It was 4% from the measured density (root mean square) in 45 oxide glasses and dense films.", "g_per_cm3": 5.33}, "thermal_conductivity": {"method": "Calculated by the harmonic theory of Allen and Feldman, in r²SCAN+rVV10 without spin, by our plane-wave PAW DFT code. That relaxed the cell's atoms again at its volume, to 0.003 eV/Å, and found its force constants by perturbation theory, at 500 eV and Γ. They were interpolated to 4×4×4 wavevectors, with the long-ranged forces of the Born charges. A mode's diffusivity sums its couplings to the others by the heat flux, and we gave that sum's delta function a Gaussian's standard deviation of 1.1 meV, which is four spacings of the lower half of the modes. The modes have Bose–Einstein statistics, and the structure is frozen at every temperature. Anharmonicity, the long free paths of sound waves, any electrons' heat and a film's interfaces are left out.", "known_error": "It usually reads low, and it failed its check on films. For about 55 bulk oxide glasses at room temperature, it gave a median 0.8 of the measured value, and 0.65 to 1.1 for eight in ten. About a quarter of those were measured as diffusivities, which we multiplied by our own heat capacities. For 19 oxide and nitride films the median was 0.8 too, but that range was 0.5 to 1.6, and it predicted the changes between one laboratory's films no better than assuming none. In–Zn and In–Ga–Zn oxides read 0.45 to 0.75, and no oxide of Hf or Zr could be checked. Other temperatures are nearly unchecked, and the cold values can be much lower still, as Si₃N₄'s was at 100 K.", "at_300_k_w_per_m_k": 0.632, "along_x_y_and_z_at_300_k_w_per_m_k": [0.648, 0.652, 0.596], "by_temperature_w_per_m_k": {"100 K": 0.385, "150 K": 0.489, "200 K": 0.555, "250 K": 0.6, "300 K": 0.632, "400 K": 0.674, "500 K": 0.698, "600 K": 0.714}}, "dielectric_response": {"method": "Perturbation theory in r²SCAN+rVV10 by our DFT code, on a shifted 2×2×2 mesh, with the ions' part from the harmonic modes at Γ. One soft mode can dominate that part in a cell.", "known_error": "These weren't themselves checked against measurements. In 356 oxide cells both constants were a median 2% above those of a method in VASP, whose static constant erred by about 25% against measured oxides. That one was 1.6 to 1.8 times too high for five of nine films with much La or Zr, and only 0.4 to 0.6 of the four highest measured constants, those of Nb₂O₅, SrTa₂O₆, LaLuO₃ and a bismuth borate.", "electronic_dielectric_constant": 3.47, "static_dielectric_constant": 10.0, "mean_born_charges_e": {"Ga": 3.0, "Ge": 3.66, "O": -1.86, "W": 4.87, "Zn": 2.25}}, "run_times": ["r²SCAN+rVV10 relaxation, perturbation theory with a field and Allen–Feldman sums in our DFT code (97 atoms): 585 s on 16 vCPUs (AMD EPYC)."]}